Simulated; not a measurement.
{"formula": "SrIr5Zn7", "space_group": "Imm2", "property": "electric field gradients and quadrupole couplings", "method": {"name": "r²SCAN", "program": "dft", "known_error": "These runs use's own PAW data, which differ from the ground state's."}, "notes": ["The gradients are for atoms at rest. Vzz is the tensor's principal value of largest size. A coupling is the size of eQVzz/h, for the isotope's tabulated quadrupole moment Q (Stone, IAEA, INDC(NDS)-0833, 2021). A site's number counts its element's sites in the structure's order.", "Spin–orbit coupling is left out, which can move the gradients at and beside Ir. In our tests it moved some heavy elements' by next to nothing, and Bi's in Bi₂Se₃ by over half."], "caution": "Some of these results are doubtful; see the notes after them.", "values": {"sites": {"Sr": {"Vzz_1e21_V_per_m2": 3.13, "asymmetry": 0.24, "isotope": "87Sr", "quadrupole_coupling_size_MHz": 23.1, "highest_NQR_line_MHz": 3.82}, "Ir1": {"Vzz_1e21_V_per_m2": -19.6, "asymmetry": 0.03, "Vzz_axis": "along b", "isotope": "191Ir", "quadrupole_coupling_size_MHz": 387, "highest_NQR_line_MHz": 193}, "Ir2": {"Vzz_1e21_V_per_m2": -29.7, "asymmetry": 0.27, "Vzz_axis": "at 54° to its shortest bond (to Zn)", "isotope": "191Ir", "quadrupole_coupling_size_MHz": 586, "highest_NQR_line_MHz": 296}, "Zn1": {"Vzz_1e21_V_per_m2": 8.53, "asymmetry": 0.85, "isotope": "67Zn", "quadrupole_coupling_size_MHz": 25.2, "highest_NQR_line_MHz": 6.82}, "Zn2": {"Vzz_1e21_V_per_m2": 8.25, "asymmetry": 0.62, "isotope": "67Zn", "quadrupole_coupling_size_MHz": 24.3, "highest_NQR_line_MHz": 6.85}, "Zn3": {"Vzz_1e21_V_per_m2": -11.6, "asymmetry": 0.72, "isotope": "67Zn", "quadrupole_coupling_size_MHz": 34.1, "highest_NQR_line_MHz": 9.45}, "Zn4": {"Vzz_1e21_V_per_m2": -9.82, "asymmetry": 0.67, "isotope": "67Zn", "quadrupole_coupling_size_MHz": 29.0, "highest_NQR_line_MHz": 8.1}, "Zn5": {"Vzz_1e21_V_per_m2": -9.91, "asymmetry": 0.5, "isotope": "67Zn", "quadrupole_coupling_size_MHz": 29.2, "highest_NQR_line_MHz": 8.39}}}, "structure": {"cell": {"a": 5.488, "b": 8.826, "c": 8.549}, "sites": [["Sr", "2a", 0, 0, 0], ["Ir", "2b", 0, 0.5, 0.2585], ["Ir", "8e", 0.244, 0.2535, 0.7545], ["Zn", "2a", 0, 0, 0.3405], ["Zn", "2a", 0, 0, 0.6598], ["Zn", "2b", 0, 0.5, 0.7353], ["Zn", "4d", 0, 0.2805, 0.5005], ["Zn", "4d", 0, 0.3404, 0.0066]], "relaxed_in": "r²SCAN", "starting_structure": "a calculated one from the Alexandria database"}, "ground_state": {"method": "r²SCAN", "program": "dft", "energy_above_hull_meV_per_atom": 45, "magnetic_order": "none"}, "notes_on_the_results": {"notes": ["By Löwdin's projections in the DFT code, Ir1's d orbitals hold 8.22 electrons, and dxy + dx²−y² − (dxz + dyz)/2 − dz² is +0.39, with z along the axis of Vzz; Ir2's d orbitals hold 8.39 electrons, and dxy + dx²−y² − (dxz + dyz)/2 − dz² is +0.21, with z along the axis of Vzz. These counts move charge from anions to cations, so they compare only between sites with like neighbours, and to about 0.03 electron. A positive imbalance makes Vzz more positive, but uneven p orbitals, which aren't counted, often outweigh it.", "The gradient at Ir1 and Ir2 is less sure than the known error says.", "At Sr, Zn1, Zn2, Zn3, Zn4 and Zn5, a coarser mesh of k-points may change the gradient by up to a quarter, or by 0.04 × 10²¹ V/m² where it is small.", "Where the asymmetry is near 1, Vzz's sign and axis say little.", "The remaining notes are on the crystal's structure and ground state.", "Spin–orbit coupling takes the ground state's density of states at the Fermi level from 0.46 to 0.57 per eV per atom."]}, "run_times": {"this_property": ["r²SCAN single point with electric field gradients (13 atoms, 1,008 k-points): 3.5 min on 4 vCPUs (Intel Xeon).", "r²SCAN single point with electric field gradients on a coarser k-mesh as a check (13 atoms, 500 k-points): 55 s on 4 vCPUs (Intel Xeon).", "r²SCAN single point (13 atoms, 500 k-points): 29 s on 16 vCPUs (AMD EPYC).", "Together these used 25 vCPU-minutes."]}}